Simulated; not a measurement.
{"formula": "La2Br5Cl", "space_group": "Pm", "property": "spin–orbit splittings at the band edges", "method": {"name": "r²SCAN with spin–orbit coupling", "program": "dft", "known_error": "In our tests on 11 semiconductors with no atom heavier than tellurium, r²SCAN's split-off energies were typically 5% under the measured ones (in Carrier and Wei, arXiv:cond-mat/0403409), while its gaps are usually too narrow, and its spin splittings have had only one test against measurement (Sakano et al., arXiv:1205.3005)."}, "notes": ["The bands, and so the gap, were made self-consistent with spin–orbit coupling, with no atom moved.", "Coordinates of k are in the reciprocal axes of the conventional cell.", "The remaining notes are on the crystal's structure and ground state.", "The gap of a halide in r²SCAN+rVV10 is typically 25 to 35% too narrow, by our tests."], "values": {"r²SCAN_gap_without_the_coupling_eV": 3.66, "r²SCAN_gap_with_the_coupling_eV": 3.48, "valence_top_at": "Γ", "conduction_bottom_at": "near k = (0, 0.33, 0)", "valence_split_off_energy_eV": 0.55, "valence_spin_splitting_meV": 0, "valence_spin_splitting_coefficient_α_eV_Å": 0.06, "conduction_spin_splitting_meV": 7}, "structure": {"cell": {"a": 7.79, "b": 4.481, "c": 7.859, "beta": 118.46}, "sites": [["La", "1a", 0, 0, 0], ["La", "1b", 0.3306, 0.5, 0.6677], ["Br", "1a", 0.044, 0, 0.428], ["Br", "1a", 0.3721, 0, 0.953], ["Br", "1a", 0.5893, 0, 0.63], ["Br", "1b", 0.2841, 0.5, 0.2523], ["Br", "1b", 0.7501, 0.5, 0.0384], ["Cl", "1b", 0.9864, 0.5, 0.7472]], "relaxed_in": "r²SCAN+rVV10", "starting_structure": "a calculated one from the Open Quantum Materials Database"}, "ground_state": {"method": "r²SCAN+rVV10", "program": "dft", "energy_above_hull_meV_per_atom": 4, "magnetic_order": "none"}, "notes_on_the_results": {"notes": ["Without the coupling, the valence edge at Γ has three levels within 133 meV. With it, the second pair of levels there lies 72 meV lower than the first, and the third 592 meV lower. That fits one threefold level which the crystal field has split, with a split-off energy of 548 meV, though the levels' orbitals weren't examined.", "Without the coupling, the conduction edge isn't a threefold level that lies clear of the other bands, so it gets no split-off energy.", "Spins at the valence edge: the band's two branches lie within 1 meV of each other. Near Γ they part by 2αk, with a linear coefficient α of 0.06 eV Å along [3 0 −1], under 0.05 along [0 1 0], and next to nothing at right angles to both. The spins keep mostly to one axis, along [0 1 0]. Their component along it makes up 92% of their squared length, with each direction of k weighted by its splitting squared. But the spin–orbit field that splits the branches keeps less to one axis than the spins do, since they follow it more fully along some axes than along others. The field's share, which is the largest α² over the sum of α² along α's three principal axes, is 85%, and counts as the overall share. Rashba's pattern makes up 23% of the spins' squared length, with the same weights.", "Spins at the conduction edge: the band's two branches lie 6.7 meV apart. The edge is a valley away from the k-points at which time reversal makes them meet, so it has no linear coefficient."]}, "run_times": {"this_property": ["r²SCAN single point, 2 runs (8 atoms): 7 s (45 k-points) and 11 s (150 k-points) on 4 vCPUs (AMD EPYC).", "r²SCAN single point with band energies, 2 runs (8 atoms, 45 k-points): 12 s (bands at 101 k-points) and 22 s (bands at 30 k-points) on 4 vCPUs.", "r²SCAN+SOC single point with band energies (8 atoms, 45 k-points, with a search for the band edges over many further k-points): 29 s on 16 vCPUs (AMD EPYC).", "Together these used 11 vCPU-minutes."]}}